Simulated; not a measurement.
{"formula": "Ag2GeTe3", "space_group": "Cc", "property": "electronic permittivity and Born charges", "method": {"name": "HSE06 perturbation theory, with the ions held, on the structure from r²SCAN+rVV10", "program": "dft", "known_error": "In our tests of HSE06 on 19 crystals without moments, the electronic permittivity was typically 2% from the measured one, and at worst 35% too low."}, "notes": ["The structure's stability wasn't tested in HSE06.", "The remaining notes are on the crystal's structure and ground state.", "r²SCAN+rVV10 puts Cu's and Ag's filled d levels too high, so such a compound's gap is typically 0.6 to 1.1 eV too narrow, and can close.", "With spin–orbit coupling a gap in r²SCAN+rVV10 is usually too narrow, so it needn't be nearer the real one than the gap without."], "caution": "Some of these results are doubtful; see the notes after them.", "structure": {"cell": {"a": 7.511, "b": 13.495, "c": 7.538, "beta": 106.66}, "sites": [["Ag", "4a", 0, 0.0948, 0], ["Ag", "4a", 0.048, 0.2653, 0.5526], ["Ge", "4a", 0.0453, 0.4183, 0.0455], ["Te", "4a", 0.4252, 0.2384, 0.6688], ["Te", "4a", 0.4015, 0.4154, 0.1215], ["Te", "4a", 0.3971, 0.073, 0.175]], "relaxed_in": "r²SCAN+rVV10", "starting_structure": "a calculated one from the Open Quantum Materials Database"}, "values": {"electronic_permittivity": null, "refractive_index": null, "principal_refractive_indices": null, "birefringence": null, "reflectance_below_the_gap": null, "electronic_polarisability_Å3_per_formula_unit": null, "electronic_permittivity_tensor": null, "born_charges_e": null}, "ground_state": {"method": "r²SCAN+rVV10", "program": "dft", "energy_above_hull_meV_per_atom": 13, "magnetic_order": "none"}, "notes_on_the_results": {"notes": ["The numbers that follow are only as calculated, and are too unsure to count as results. The response to a field didn't converge with the k-points of our usual mesh, and no finer one was run.", "Electronic permittivity ε∞, with the ions held: 10.61 along b, and from 9.63 to 10.74 in the plane of a and c, with a mean of 10.33. Well below the gap and above the vibrations, the mean gives a refractive index of 3.214, and the birefringence is 0.173.", "Born charges in e, as means over directions: Ag1 +1.12 (principal values +0.92, +1.15 and +1.28), Ag2 +1.14 (principal values +0.96, +1.17 and +1.29), Ge +2.49 (principal values +1.96, +2.56 and +2.94), Te1 −1.45 (principal values −1.74, −1.49 and −1.13), Te2 −1.55 (principal values −1.83, −1.46 and −1.37), Te3 −1.74 (principal values −2.89, −1.35 and −0.98).", "Where the gap without exact exchange is narrow or closed, as it is here, HSE06's electronic permittivity can be far off.", "Spin–orbit coupling closes the gap in r²SCAN+rVV10, so these values, which leave it out, may be far off.", "The remaining notes are on the crystal's structure and ground state.", "The crystal's relaxation moved far from the starting structure."]}, "run_times": {"this_property": ["HSE06 single point (12 atoms, 3×3×3 k-mesh): 53 s on 16 vCPUs (AMD EPYC).", "HSE06 DFPT permittivity and Born charges with their ground state (12 atoms, 3×3×3 k-mesh): 18 min on 32 vCPUs (AMD EPYC).", "Together these used 10 vCPU-hours."]}}